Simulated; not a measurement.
{"formula": "TiNi3", "space_group": "P6_3/mmc", "property": "Seebeck coefficient against doping and temperature", "of": {"carriers": "electrons"}, "method": {"name": "Boltzmann equation at a constant relaxation time, on HSE06's bands with spin–orbit coupling, as our own script fitted them to its levels and r²SCAN's", "program": "The DFT code and BoltzTraP2 26.3.1", "known_error": "In our tests on five undoped semimetals at 300 K, it had the wrong sign in two, and missed the measured coefficients by 8 to 79 μV/K, while it gave another, Fe₂VAl, a false gap of about 1 eV. In later tests with the DFT code on ScAs and WSi₂, whose bands overlap by over 1 eV, it had the right signs, and missed their small coefficients by up to 7 μV/K. Our only test on a doped crystal whose bands overlap by over 0.1 eV in r²SCAN was Cu₃SbSe₄, which is really a semiconductor, and there it missed measured coefficients by up to 370 μV/K."}, "notes": ["BoltzTraP2 interpolated the bands from 673 k-points that symmetry leaves distinct, and misses further points near the edges by about 3 meV.", "Each mass is that of one parabolic band with as many electrons and the same conductivity or Seebeck coefficient. Those are of the electrons alone, and count the undoped crystal's own among them.", "The values without an axis are for grains of all orientations side by side.", "While one sign of carrier conducts, the coefficient depends on how the relaxation time changes with energy, and not on its length. The second set of values has scattering in proportion to the density of states, which in doped crystals missed measurements by more, nearly always falling short, and sometimes had the wrong sign. Among undoped semimetals it had the measured sign in CoSi, NbP, NbAs, TaAs and ScAs, but on r²SCAN's bands not in Fe₂VAl.", "Doping only moves the Fermi level in the static crystal's bands, which is crude at 10²¹ per cm³. Phonon drag and polarons are left out, and whether the crystal can be so doped or so heated isn't calculated."], "caution": "Some of these results are doubtful; see the notes after them.", "structure": {"cell": {"a": 5.053, "c": 8.237}, "sites": [["Ti", "2a", 0, 0, 0], ["Ti", "2c", "1/3", "2/3", 0.25], ["Ni", "6g", 0.5, 0, 0], ["Ni", "6h", 0.8278, 0.6556, 0.25]], "relaxed_in": "r²SCAN", "starting_structure": "a measured one from the Crystallography Open Database"}, "values": {"net_doping_per_cm3": [1e+18, 1e+19, 1e+20, 1e+21], "seebeck_coefficient_microvolt_per_K": {"300 K": [11, 11, 11, 6], "600 K": [19, 19, 18, 12], "900 K": [26, 26, 25, 20]}, "seebeck_coefficient_with_scattering_by_density_of_states_microvolt_per_K": {"300 K": [37, 37, 37, 22], "600 K": [82, 81, 80, 57], "900 K": [113, 113, 112, 99]}, "seebeck_coefficient_by_axis_microvolt_per_K": {"a": {"300 K": [20, 20, 20, 16], "600 K": [34, 34, 34, 29], "900 K": [43, 43, 43, 40]}, "c": {"300 K": [-3, -3, -3, -7], "600 K": [-5, -5, -5, -9], "900 K": [-3, -3, -4, -8]}}, "conductivity_over_relaxation_time_1e18_per_ohm_m_s": {"300 K": [130, 130, 130, 120], "600 K": [140, 140, 140, 130], "900 K": [140, 140, 140, 130]}, "conductivity_over_relaxation_time_by_axis_1e18_per_ohm_m_s": {"a": {"300 K": [120, 120, 120, 100], "600 K": [130, 130, 120, 110], "900 K": [130, 130, 130, 120]}, "c": {"300 K": [160, 160, 160, 170], "600 K": [160, 160, 160, 170], "900 K": [170, 170, 170, 170]}}, "undoped_seebeck_coefficient_microvolt_per_K": {"300 K": 11, "600 K": 19, "900 K": 26}, "undoped_seebeck_coefficient_with_scattering_by_density_of_states_microvolt_per_K": {"300 K": 37, "600 K": 82, "900 K": 113}, "undoped_seebeck_coefficient_by_axis_microvolt_per_K": {"a": {"300 K": 20, "600 K": 34, "900 K": 43}, "c": {"300 K": -3, "600 K": -5, "900 K": -3}}, "undoped_conductivity_over_relaxation_time_1e18_per_ohm_m_s": {"300 K": 130, "600 K": 140, "900 K": 140}, "undoped_conductivity_over_relaxation_time_by_axis_1e18_per_ohm_m_s": {"a": {"300 K": 120, "600 K": 130, "900 K": 130}, "c": {"300 K": 160, "600 K": 160, "900 K": 170}}, "undoped_carriers_of_each_sign_per_cm3": {"300 K": 1.4e+21, "600 K": 1.4e+21, "900 K": 1.5e+21}, "fermi_level_above_the_conduction_band_bottom_eV": {"300 K": [0.24, 0.24, 0.24, 0.3], "600 K": [0.23, 0.23, 0.23, 0.3], "900 K": [0.21, 0.21, 0.22, 0.29]}, "conductivity_mass_in_electron_masses": {"300 K": [1.1, 1.1, 1.1, 1.3], "600 K": [1.2, 1.2, 1.2, 1.3], "900 K": [1.3, 1.3, 1.3, 1.4]}, "seebeck_mass_in_electron_masses": {"300 K": [1.6, 1.6, 1.6, 1.5], "600 K": [1.6, 1.6, 1.6, 1.5], "900 K": [1.5, 1.5, 1.5, 1.4]}, "overlap_of_these_bands_eV": 0.82}, "ground_state": {"method": "r²SCAN", "program": "dft", "energy_above_hull_meV_per_atom": 0, "magnetic_order": "none"}, "notes_on_the_results": {"notes": ["The bands are r²SCAN's, corrected by a fit to HSE06's own levels at 62 k-points. Near the edges the fit misses a point that is left out of it by about 21 meV, on average.", "The bands have an overlap of 0.82 eV, against an overlap of 0.56 eV in r²SCAN with spin–orbit coupling. A narrow gap or an overlap can change much with the method, and these results with it. HSE06 was made self-consistent on a thin k-mesh, which can widen a narrow gap by about 0.05 eV.", "Within 0.3 eV of their bottom, the conduction bands have minima at K (2 valleys). Near the valence band's top the fit misses one of HSE06's own levels by 32 meV. Valleys with a barrier of under 15 meV between them count as one.", "If the real crystal has a gap, even HSE06 may leave it too narrow or closed, since the structure was relaxed without one, which can move the bonds that set it.", "The undoped crystal's own electrons and holes change the coefficient by 10 μV/K or more up to 10²¹ per cm³ at 300 K, up to 10²¹ at 600 K and up to 10²¹ at 900 K, and the second set's often at heavier doping and lower temperature too. Those values, of which some even have their sign reversed, hang on the overlap, and on giving electrons and holes the same relaxation time.", "The undoped values hang on the overlap, and the coefficient above all on the assumption that electrons and holes have the same relaxation time.", "No doping that was calculated gives the coefficient the carriers' own sign, so they have no power factor."]}, "run_times": {"this_property": ["r²SCAN+SOC single point with band energies, 19 runs (16 atoms, 320 k-points): from 29 s (bands at 30 k-points) to 70 s (bands at 44 k-points) on 16 vCPUs (AMD EPYC), summing to 15 min.", "Gaussian-process model of a hybrid's correction to the bands, 5 runs: 2 to 5 s each on 4 vCPUs (AMD EPYC), summing to 16 s.", "HSE06+SOC single point with band energies, 9 runs (16 atoms, 32 k-points, bands at 6 k-points, light settings): 6.8 to 15 min each on 32 vCPUs (AMD EPYC), summing to 73 min.", "BoltzTraP2, band interpolation and Boltzmann transport (16 atoms, 27 bands, 673 irreducible k-points): 49 s on 4 vCPUs (AMD EPYC).", "BoltzTraP2, band interpolation and search for valleys (16 atoms, 27 bands, 673 irreducible k-points): 27 s on 4 vCPUs (AMD EPYC).", "Together these used 43 vCPU-hours."]}}